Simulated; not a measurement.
{"formula": "TlYSiS4", "space_group": "P2_1/m", "property": "spin–orbit splittings at the band edges", "method": {"name": "r²SCAN with spin–orbit coupling", "program": "dft", "known_error": "In our tests on 11 semiconductors with no atom heavier than tellurium, r²SCAN's split-off energies were typically 5% under the measured ones (in Carrier and Wei, arXiv:cond-mat/0403409), while its gaps are usually too narrow, and its spin splittings have had only one test against measurement (Sakano et al., arXiv:1205.3005)."}, "notes": ["The bands, and so the gap, were made self-consistent with spin–orbit coupling, with no atom moved.", "The crystal has an inversion, which with time reversal keeps every level twofold, so no band's spins are split.", "The ground state's gap with the coupling is from another run, whose band edges were sought in another way.", "Coordinates of k are in the reciprocal axes of the conventional cell.", "The remaining notes are on the crystal's structure and ground state.", "The gap in r²SCAN+rVV10 is typically 20 to 30% too narrow, by our tests.", "With spin–orbit coupling a gap in r²SCAN+rVV10 is usually too narrow, so it needn't be nearer the real one than the gap without."], "caution": "The crystal's structure or ground state is in some doubt; see the notes after the results.", "values": {"r²SCAN_gap_without_the_coupling_eV": 2.82, "r²SCAN_gap_with_the_coupling_eV": 2.72, "valence_top_at": "Γ", "conduction_bottom_at": "near k = (0.1, 0, −0.09)", "valence_spin_splitting_meV": 0, "valence_spin_splitting_coefficient_α_eV_Å": 0, "conduction_spin_splitting_meV": 0, "conduction_spin_splitting_coefficient_α_eV_Å": 0}, "structure": {"cell": {"a": 6.346, "b": 6.502, "c": 8.579, "beta": 108.21}, "sites": [["Tl", "2e", 0.2413, 0.25, 0.4347], ["Y", "2e", 0.2679, 0.25, 0.9468], ["Si", "2e", 0.7175, 0.25, 0.8224], ["S", "2e", 0.9189, 0.25, 0.0716], ["S", "2e", 0.9105, 0.25, 0.6636], ["S", "4f", 0.5045, 0.0032, 0.2143]], "relaxed_in": "r²SCAN+rVV10", "starting_structure": "a calculated one from the Alexandria database"}, "ground_state": {"method": "r²SCAN+rVV10", "program": "dft", "energy_above_hull_meV_per_atom": 5, "magnetic_order": "none"}, "notes_on_the_results": {"notes": ["Without the coupling, neither edge is a threefold level that lies clear of the other bands, so no split-off energy is given.", "The remaining notes are on the crystal's structure and ground state.", "The crystal lies 5 meV per atom above another structure of this formula, one built by analogy with a form of CsDySiS₄, in space group P2_12_12_1."]}, "run_times": {"this_property": ["r²SCAN single point, 2 runs (14 atoms): 9 s (30 k-points) and 19 s (120 k-points) on 4 vCPUs (Intel Xeon).", "r²SCAN single point with band energies (14 atoms, 30 k-points, bands at 75 k-points): 9 s on 16 vCPUs (Intel Xeon).", "r²SCAN single point with band energies, 4 runs (14 atoms, 30 k-points): from 12 s (bands at 10 k-points) to 32 s (bands at 30 k-points) on 4 vCPUs (Intel Xeon), summing to 84 s.", "r²SCAN+SOC single point with band energies (14 atoms, 30 k-points, with a search for the band edges over many further k-points): 14 s on 16 vCPUs (Intel Xeon).", "Together these used 14 vCPU-minutes."]}}